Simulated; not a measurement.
{"formula": "Pd3Ag", "space_group": "Pm-3m", "property": "magnetocrystalline anisotropy and orbital moments", "method": {"name": "r²SCAN with spin–orbit coupling, by second variation with a local stand-in for r²SCAN's exchange–correlation kernel in the spins' response", "program": "dft", "known_error": "We haven't tested its orbital moments against measurements."}, "notes": ["Orbital moments are means over a site's atoms, within atomic spheres, in second variation, and positive where parallel to the atom's spin.", "The finest k-mesh has 686 points, with 47 empty bands and a smearing of 0.1 eV."], "caution": "The crystal's structure or ground state is in some doubt; see the notes after the results.", "values": {"anisotropy_constant_MJ_per_m3": null, "spin_magnetisation_T": 0.1, "orbital_moments_μB": {"spins along a": {"Pd": 0.02}}}, "structure": {"cell": {"a": 3.953}, "sites": [["Pd", "3c", 0, 0.5, 0.5], ["Ag", "1a", 0, 0, 0]], "relaxed_in": "r²SCAN", "starting_structure": "a calculated one from the Alexandria database"}, "ground_state": {"method": "r²SCAN", "program": "dft", "energy_above_hull_meV_per_atom": 10, "magnetic_order": "ferromagnetic", "kind_of_order_is_decided_in_this_method": false}, "notes_on_the_results": {"notes": ["Spin–orbit coupling is added to the collinear state by second variation. In r²SCAN the spin moments within atomic spheres are Pd 0.19 μB.", "The crystal and its order are cubic, so to second order in the coupling no direction is favoured. The fourth-order constant that is left isn't calculated. In a metal it is usually some hundredths of a MJ/m³, but can be much more where an atom has a large orbital moment.", "The remaining notes are on the crystal's structure and ground state.", "Learned potentials relaxed some other structures of this formula and put them higher, and DFT didn't calculate them, so one may still be lower.", "The magnetic order is undecided, since the lowest states are too close to rank with confidence. DFT often gives a metal weak moments that the real one lacks, so this one's may not be real."]}, "run_times": {"this_property": ["r²SCAN single point with force-theorem magnetic anisotropy (4 atoms, 686 k-points, spin-polarised): 21 s on 4 vCPUs (AMD EPYC)."]}}